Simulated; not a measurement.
{"formula": "Ag2Au3In", "space_group": "Cmmm", "property": "relaxed structure and formation energy", "method": {"name": "r²SCAN", "program": "dft", "known_error": "On alloys and other crystals with few anions or none in our tests, it missed measured formation enthalpies by 0.05 eV per atom and volumes by 1.5% on average. Its competing phases and elements may have used any of our builds. Put on one zero, their energies agreed within 0.13 meV per atom in nine of ten, but about one magnetic run in fifty ended in another state."}, "notes": ["The values with spin–orbit coupling rest on a further run, with no atom moved. All the others leave it out.", "The hull is built from a list of measured and predicted phases of these elements, in the same method. Most of those were relaxed by a learned potential and then loosely by DFT, which in a few left the potential's cell as it was.", "In our tests the cohesive energies of 22 transition metals missed by 0.4 eV per atom on average, and a compound carries its elements' errors in proportion.", "The states at the Fermi level are averaged over about 0.1 eV.", "A label such as Ag1 counts that element's sites, in the structure's order.", "The formation energy is relative to fcc Ag, fcc Au and tetragonal In."], "structure": {"cell": {"a": 4.3, "b": 12.947, "c": 7.809}, "sites": [["Ag", "2a", 0, 0, 0], ["Ag", "2d", 0, 0, 0.5], ["Ag", "4i", 0, 0.3313, 0], ["Au", "4l", 0, 0.5, 0.2409], ["Au", "8n", 0, 0.1672, 0.251], ["In", "4j", 0, 0.3422, 0.5]], "relaxed_in": "r²SCAN", "before_relaxation": {"source": "a calculated one from the Alexandria database", "space_group": "P2/m", "cell": {"a": 4.387, "b": 7.792, "c": 6.857, "beta": 106.54}, "sites": [["Ag", "1a", 0, 0, 0], ["Ag", "1b", 0, 0.5, 0], ["Ag", "2m", 0.3295, 0, 0.6619], ["Au", "2j", 0.5, 0.2403, 0], ["Au", "4o", 0.1687, 0.2519, 0.3354], ["In", "2n", 0.3414, 0.5, 0.6847]]}}, "values": {"formation_energy_eV_per_atom": -0.107, "energy_above_hull_meV_per_atom": 39, "cohesive_energy_eV_per_atom": 3.17, "band_gap_eV": 0.0, "states_at_fermi_level_per_eV_per_atom": 0.3, "unenhanced_sommerfeld_coefficient_mJ_per_K2_per_mol_of_atoms": 0.7, "density_g_per_cm3": 14.08, "volume_Å3_per_atom": 18.12, "magnetic_order": "none", "formation_energy_with_spin_orbit_eV_per_atom": -0.102, "band_gap_with_spin_orbit_eV": 0.0, "states_at_fermi_level_with_spin_orbit_per_eV_per_atom": 0.31, "dimensions_of_bonding": 3, "is_polar": false, "nearest_neighbours_Å": {"Ag–Au": 2.86, "Au–In": 2.88}, "neighbours": {"Ag1": "8 Au (4 at 2.86 and 4 at 2.92 Å) and 4 Ag at 3.06 Å [cuboctahedron]", "Ag2": "8 Au (4 at 2.91 and 4 at 2.95 Å) and 4 In at 2.97 Å [cuboctahedron]", "Ag3": "8 Au (2 at 2.88, 2 at 2.89 and 4 at 2.91 Å) and 4 Ag (2 at 3.01 and 2 at 3.06 Å) [cuboctahedron]", "Au1": "6 Ag (2 at 2.86, 2 at 2.88 and 2 at 2.95 Å), 2 In at 2.88 Å and 4 Au at 3.05 Å [cuboctahedron]", "Au2": "5 Ag (1 at 2.89, 3 at 2.91 and 1 at 2.92 Å), 3 In (2 at 2.90 and 1 at 2.99 Å) and 4 Au (2 at 3.04 and 2 at 3.05 Å) [cuboctahedron]", "In": "8 Au (2 at 2.88, 4 at 2.90 and 2 at 2.99 Å), 2 Ag at 2.97 Å and 2 In at 3.21 Å [cuboctahedron]"}, "lowest_mixture_of_other_formulas": [{"formula": "AgAu", "space_group": "P4/mmm", "share_of_atoms": 0.667, "formation_energy_eV_per_atom": -0.079, "structure_is_by_analogy": true}, {"formula": "AuIn", "space_group": "Cmcm", "share_of_atoms": 0.333, "formation_energy_eV_per_atom": -0.28, "structure_is_from": "our own calculations"}], "energy_above_that_mixture_meV_per_atom": 39}, "notes_on_the_results": {"notes": ["DFT reaches this structure both by itself and after a learned potential has taken the relaxation's first steps. No distortion of lower symmetry was looked for, except any that an order of spins or orbitals brings, so the crystal may be unstable against one.", "The crystal's relaxation began in space group P2/m with 12 atoms in the primitive cell, and ended within 0.03 Å of the higher symmetry of space group Cmmm.", "Another structure of this formula, one from Alexandria in space group P2/m, lies 3 meV per atom above the crystal, which counts as a tie, and has nearly the same volume.", "No lower state came from starting with parallel spins.", "Its electrons could fill whole bands, but these overlap the next by at least 1.95 eV."]}, "run_times": {"relaxation_and_ground_state": ["The learned potential PET-MAD, first guess at the structure, which DFT may not use (12 atoms): 16 s on 4 vCPUs (AMD EPYC).", "r²SCAN single point, 3 runs (12 atoms): from 19 s to 22 s (both of those: 48 k-points, spin-polarised) on 4 vCPUs (AMD EPYC), summing to 62 s.", "r²SCAN single point, 2 runs (12 atoms, 144 k-points, spin-polarised, light settings): 11 to 14 s each on 16 vCPUs (AMD EPYC).", "r²SCAN relaxation, 5 runs (12 atoms): from 10 s (72 k-points, 5 steps) to 38 s (420 k-points, 6 steps) on 16 vCPUs (AMD EPYC), summing to 2.2 min.", "r²SCAN single point with band energies (12 atoms, 216 k-points, bands at 302 k-points): 31 s on 16 vCPUs (AMD EPYC).", "r²SCAN single point with density of states (12 atoms, 90 k-points, 720-point k-mesh for the density of states): 15 s on 16 vCPUs (Intel Xeon).", "r²SCAN+SOC single point with density of states (12 atoms, 90 k-points, 720-point k-mesh for the density of states): 65 s on 16 vCPUs (AMD EPYC).", "Together these used 77 vCPU-minutes."]}}